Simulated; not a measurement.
{"formula": "La3Pt2Ge3", "space_group": "Cmcm", "property": "orbital make-up of the electronic states", "method": {"name": "r²SCAN, with Löwdin's projections of the states", "program": "our DFT code", "known_error": "In our tests on 61 crystals, our DFT code and VASP agreed within 0.05 eV on a centre and 1 point on a share nine times in ten, but another choice of orbitals often changes a share by 10 to 60% of itself, and typically moves a centre by 0.1 eV, or by 0.3 for an early metal's d and 0.7 for a metal's p."}, "notes": ["Our DFT code projects the states on free atoms' orbitals, made orthogonal by Löwdin's method, and our own script averages over energy, so counts and shares are approximate.", "A shell's centre is the mean energy of the middle 80% of its filled states, over all its element's atoms, and its marks are the means around their 10% and 90% points. Its count includes its share of the bonds, so a formally empty shell has one too.", "Energies are from the Fermi level, and states are counted down to −12 eV, or −17 for La 5d, Ge 4s and Ge 4p. A shell may have gaps between its marks, so its centre is a mean and needn't be a level. Weight in a distant band can pull a mark far out, and the centre too.", "Densities of states are of both spins, and are converged to about 5%, except beside narrow peaks and in dips. Those at the Fermi level are averaged over about 0.1 eV, so beside a steep edge they take in its tail.", "The rest of the states lies in shells that aren't named, such as most elements' outer s, or in no orbital, as between the atoms. Most metals' empty p shells aren't projected on, so their neighbours' counts and shares take in part of that weight.", "The d shell of La is wide enough to take in part of the neighbours' states, so its weight in the filled states and at the Fermi level can be too high.", "The f shell of La is empty in the free atom, so its count is mixed in from other states, and its weight in the filled states and at the Fermi level depends much on the projection.", "These states are calculated without spin–orbit coupling, which would split Pt 5d."], "values": {"filled_shells": {"La 5d": {"electrons_per_atom": 2.0, "centre_eV": -2.49, "lower_mark_eV": -7.1, "upper_mark_eV": -0.4}, "La 4f": {"electrons_per_atom": 0.2, "centre_eV": -1.75, "lower_mark_eV": -4.7, "upper_mark_eV": -0.2}, "Pt 5d": {"electrons_per_atom": 8.9, "centre_eV": -3.46, "lower_mark_eV": -4.5, "upper_mark_eV": -2.0}, "Ge 4s": {"electrons_per_atom": 1.4, "centre_eV": -8.48, "lower_mark_eV": -10.1, "upper_mark_eV": -4.0}, "Ge 4p": {"electrons_per_atom": 2.9, "centre_eV": -2.44, "lower_mark_eV": -5.3, "upper_mark_eV": -0.5}}, "states_at_the_fermi_level_per_eV_per_atom": 0.29, "mean_states_per_eV_per_atom_in_ranges_from_the_fermi_level": {"−1.5 to 0 eV": 0.69, "−0.3 to 0 eV": 0.59, "0 to 0.3 eV": 0.25, "0 to 1.5 eV": 0.54}, "shares_at_the_fermi_level_percent": {"Ge 4p": 37, "La 5d": 34, "Pt 5d": 14, "La 4f": 7, "Ge 4s": 1, "the rest": 7}, "states_at_the_fermi_level_per_eV_per_atom_of_its_element": {"La 5d": 0.27, "La 4f": 0.052, "Pt 5d": 0.17, "Ge 4s": 0.008, "Ge 4p": 0.29}}, "structure": {"cell": {"a": 4.377, "b": 11.171, "c": 15.728}, "sites": [["La", "4c", 0, 0.0848, 0.25], ["La", "8f", 0, 0.3625, 0.0945], ["Pt", "8f", 0, 0.3505, 0.619], ["Ge", "4c", 0, 0.7949, 0.25], ["Ge", "8f", 0, 0.0885, 0.0482]], "relaxed_in": "r²SCAN", "starting_structure": "a calculated one from the Alexandria database"}, "ground_state": {"method": "r²SCAN", "program": "our DFT code", "energy_above_hull_meV_per_atom": 0, "magnetic_order": "none"}, "notes_on_the_results": {"notes": ["Within 1.5 eV of the Fermi level the density of states, per eV and atom and averaged over about 0.1 eV, is highest (0.89) at −0.85 eV. It stays above half of that from −1.83 to −0.08 eV, which reaches beyond those 1.5 eV. Within 1.5 eV of the Fermi level it is lowest (0.25) at +0.10 eV."]}, "run_times": {"this_property": ["Our DFT code, r²SCAN single point with density of states (16 atoms, 243 k-points, 1,280-point k-mesh for the density of states): 82 s on 16 vCPUs (AMD EPYC)."]}}